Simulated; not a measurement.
{"formula": "NaTl2CuF8", "space_group": "P-1", "property": "electric field gradients and quadrupole couplings", "method": {"name": "r²SCAN+U (U = 3 eV on Cu)", "program": "dft", "known_error": "In our tests on 74 crystals, none a known magnet or with a U, 83 quadrupole couplings lay typically 10% from the measured ones, but small ones can be far off, and in four salts with nearly degenerate d orbitals Fe's Mössbauer splittings were mostly 1.6 to 3 times too large."}, "notes": ["The gradients are for atoms at rest. Vzz is the tensor's principal value of largest size. A coupling is the size of eQVzz/h, for the isotope's tabulated quadrupole moment Q (Stone, IAEA, INDC(NDS)-0833, 2021). A site's number counts its element's sites in the structure's order.", "Spin–orbit coupling is left out, which can move the gradients at and beside Tl. In our tests it moved some heavy elements' by next to nothing, and Bi's in Bi₂Se₃ by over half.", "We haven't compared a gradient at Tl with measurement, so the known error doesn't cover it.", "The gradients are those of the magnetic state, whose order, uneven filling of the orbitals or slight distortion can give a site a gradient or an asymmetry that the structure's symmetry forbids. Where it makes a site's atoms differ, the largest is given. An NQR line leaves out the hyperfine field of that order, which would split it.", "The remaining notes are on the crystal's structure and ground state.", "r²SCAN+U can choose the wrong magnetic order, or give one to a crystal that really has none."], "caution": "Some of these results are doubtful; see the notes after them.", "structure": {"cell": {"a": 4.142, "b": 5.371, "c": 7.465, "alpha": 86.72, "beta": 88.73, "gamma": 86.77}, "sites": [["Na", "1a", 0, 0, 0], ["Tl", "2i", 0.4343, 0.4931, 0.2485], ["Cu", "1b", 0, 0, 0.5], ["F", "2i", 0.0807, 0.3357, 0.7516], ["F", "2i", 0.1175, 0.1507, 0.2775], ["F", "2i", 0.3681, 0.7523, 0.4977], ["F", "2i", 0.4302, 0.7406, 0.9867]], "relaxed_in": "r²SCAN+U (U = 3 eV on Cu)", "starting_structure": "a calculated one from the Alexandria database"}, "values": {"sites": {"Na": {"Vzz_1e21_V_per_m2": -1.36, "asymmetry": 1.0, "isotope": "23Na", "quadrupole_coupling_size_MHz": 3.41, "highest_NQR_line_MHz": 1.97}, "Tl": {"Vzz_1e21_V_per_m2": 6.25, "asymmetry": 0.65}, "Cu": {"Vzz_1e21_V_per_m2": -15.5, "asymmetry": 0.24, "Vzz_axis": "at 88° to its shortest bond (to F)", "isotope": "63Cu", "quadrupole_coupling_size_MHz": 82.6, "highest_NQR_line_MHz": 41.7}, "F1": {"Vzz_1e21_V_per_m2": 11.5, "asymmetry": 0.29}, "F2": {"Vzz_1e21_V_per_m2": 9.54, "asymmetry": 0.8}, "F3": {"Vzz_1e21_V_per_m2": -8.68, "asymmetry": 0.5}, "F4": {"Vzz_1e21_V_per_m2": 9.48, "asymmetry": 0.41}}}, "ground_state": {"method": "r²SCAN+U", "program": "dft", "energy_above_hull_meV_per_atom": 72, "magnetic_order": "antiferromagnetic"}, "notes_on_the_results": {"notes": ["By Löwdin's projections, Cu's d orbitals hold 9.19 electrons, and dxy + dx²−y² − (dxz + dyz)/2 − dz² is −0.71, with z along the axis of Vzz. These counts move charge from anions to cations, so they compare only between sites with like neighbours, and to about 0.03 electron. A positive imbalance makes Vzz more positive, but uneven p orbitals, which aren't counted, often outweigh it.", "At Na, Tl, F1, F2, F3 and F4, a coarser mesh of k-points may change the gradient by up to a quarter, or by 0.04 × 10²¹ V/m² where it is small.", "Where the asymmetry is near 1, Vzz's sign and axis say little.", "The remaining notes are on the crystal's structure and ground state.", "The electrons with a U may settle in several states, and this is the lowest that a search found in this cell.", "The ground state's Fermi level lies about 1.4 eV above a gap of about 1.6 eV, with 2 electrons between them for every 24 atoms.", "The crystal comes out as a metal with its U, which suits insulators: a U favours moments, and an order of charges or orbitals that would open a gap can be missed."]}, "run_times": {"this_property": ["r²SCAN+U single point with electric field gradients, 2 runs (24 atoms, spin-polarised): 1.7 min (300 k-points) and 2.4 min (630 k-points) on 16 vCPUs.", "r²SCAN+U single point (24 atoms, 288 k-points, spin-polarised): 2.6 min on 16 vCPUs (Intel Xeon).", "Together these used 1.8 vCPU-hours."]}}